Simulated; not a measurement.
{"formula": "TaS3", "space_group": "C2/m", "property": "a calculation that gave no result", "of": {"calculation": "a search for hops in a learned potential", "settings": {"ion": "S", "by": "interstitial"}}, "method": {"name": "a search for hops in a learned potential, for the crystal as relaxed in r²SCAN+rVV10", "program": "UPET 0.3.1, and the DFT code"}, "structure": {"cell": {"a": 20.056, "b": 3.348, "c": 15.172, "beta": 112.26}, "sites": [["Ta", "4i", 0.151, 0, 0.4506], ["Ta", "4i", 0.1512, 0, 0.951], ["Ta", "4i", 0.3276, 0, 0.7883], ["S", "4i", 0.1033, 0, 0.269], ["S", "4i", 0.1029, 0, 0.0849], ["S", "4i", 0.2741, 0, 0.592], ["S", "4i", 0.2689, 0, 0.2599], ["S", "4i", 0.2738, 0, 0.9316], ["S", "4i", 0.3804, 0, 0.1832], ["S", "4i", 0.3795, 0, 0.446], ["S", "4i", 0.4493, 0, 0.1091], ["S", "4i", 0.45, 0, 0.5889]], "relaxed_in": "r²SCAN+rVV10", "starting_structure": "a measured one from the Crystallography Open Database"}, "ground_state": {"method": "r²SCAN+rVV10", "program": "dft", "energy_above_hull_meV_per_atom": 0, "magnetic_order": "none"}, "notes_on_the_results": {"notes": ["No barrier is given for interstitial S, since the search in the learned potential failed to reach the saddle of a hop that may decide the barrier, and a second search, in PET-OMat, gave no sound path either. So DFT had no sound path to calculate. The search ran in the learned potential PET-MAD, in a supercell of 72 atoms that repeats every 10.0 Å, with the crystal's lattice held. The interstitial and its saddles were then relaxed again in a cell of 288 atoms (18.2 Å), whose energies are given. The interstitial can rest in several forms. Form A is a pair of S atoms 2.06 Å apart that share one S9 site. Form B, which is 0.04 eV lower, is at (0.46, 0.17, 0.20), with 1 Ta at 2.67 Å and 2 S at 2.07 Å. Form C, which is 0.10 eV higher, is at (0.02, 0.50, 0.48), with 2 S at 2.08 Å. Form D, which is 0.11 eV higher, is a pair of S atoms 2.01 Å apart that share one S9 site. Form E, which is 0.12 eV higher, is a pair of S atoms 2.01 Å apart that share one S9 site. Form H, which is 0.35 eV higher, is a pair of S atoms 2.06 Å apart that share one S2 site. Form F is 0.28 eV higher and G is 0.37 eV higher. Energies are counted from the interstitial's lowest form. The interstitial's lowest hops are one from form B to form B, of 1.13 Å along b, with its saddle at 0.11 eV; one from form A to form C, of 0.77 Å, at 0.18 eV; one from form A to form D, of 0.84 Å, at 0.21 eV; one from form A to form E, of 0.98 Å, at 0.23 eV; one from form E to form E, in which the interstitial only turns in place, 2 atoms moving by 1.07 and 1.07 Å, at 0.30 eV. Of 80 candidate hops, 25 were followed to a saddle, and 10 of those proved to be several hops in a row. As the potential relaxes them, without DFT, the hops that it followed to a saddle cross the crystal along b at 0.70 eV, which is at best an upper limit. That figure doesn't count as a value. Halfway along, and roughly relaxed by the potential in the smaller cell, one hop whose saddle wasn't reached lies at 0.52 eV. The search broke down there, so that is no result. The search was then repeated with PET-OMat as the potential. As the potential relaxes them, without DFT, the hops that it followed to a saddle cross the crystal along b at 0.69 eV, which is at best an upper limit. That figure doesn't count as a value. Halfway along, and roughly relaxed by the potential in the smaller cell, one hop whose saddle wasn't reached lies at 0.59 eV. The search broke down there, so that is no result. Its band had its highest image at 5.18 eV when given up, which is no result either. Every barrier, place, length and energy here, but the perfect crystal's, comes from structures that the learned potential relaxed and DFT didn't. Fixed settings of the search for hops, unless a run says otherwise: BFGS relaxes the defect's forms to 0.015 eV/Å or for 150 steps, whichever comes first. Each hop is first relaxed halfway along, in up to 5 of the roomiest ways past the atoms in between. Only hops that may bear on a barrier, and a few more, get a band, by one of those ways. Another way gets one only if its middle lies below that band's top, so a lower way can be missed. A band starts with 5 to 9 images between its ends, and has springs of 1 eV/Å² and the improved tangent. FIRE moves it to 0.3 eV/Å or for 25 steps, and then, with its top image climbing and looser limits for the others, to 0.04 eV/Å or for 80 steps. A band that passes a resting place is split there. A top image that hasn't settled is then moved on its own, by BFGS. A hop is given up if its ends relax to other places, if over 0.12 eV/Å is left on its top image, or if an atom jumps over 2.2 Å between images. In a larger cell BFGS relaxes each form and saddle to 0.01 eV/Å or for 110 steps, with a saddle kept from moving along its unstable mode, or along its band if none is found. It counts as lost there if its fastest atom's distance to one of its 4 nearest neighbours changes by over 0.3 Å. Any band still running 120 minutes into the search is stopped, and so is any relaxation at 180 minutes. Fixed settings of the denser bands in PET-MAD: up to 12 hops that still have no saddle, and may decide the easiest path or the barrier that was asked for, get such bands from two starts, and keep the lower. Those have 7 to 35 images between their ends, whatever number the run has set, and springs of 5 eV/Å². FIRE moves them whole for up to 250 steps, and only then do their top images climb, by BFGS. They are given up 220 minutes into the search, and in this potential the search's other two limits on time are 180 minutes longer than usual. Within one search, any second potential only recalculates the energies, with no atom moved, and its figures aren't given here."]}, "run_times": {"this_calculation": ["The learned potential PET-MAD, relaxations and nudged elastic bands for an interstitial's hops, then single points of the smaller cell in PET-OMat (73 atoms, at least 25 paths, minima and saddles relaxed again with 289 atoms): 4.0 h on 16 vCPUs (AMD EPYC).", "The learned potential PET-OMat, relaxations and nudged elastic bands for an interstitial's hops, then single points of the smaller cell in PET-MAD (73 atoms, at least 41 paths, minima and saddles relaxed again with 289 atoms): 4.1 h on 16 vCPUs (AMD EPYC).", "Together these used 129 vCPU-hours."]}}